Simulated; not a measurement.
{"formula": "BaPdGa2Ge", "space_group": "I4mm", "property": "electric field gradients and quadrupole couplings", "method": {"name": "r²SCAN", "program": "our DFT code", "known_error": "In our tests on 74 crystals, 83 quadrupole couplings of various elements lay typically 10% from the measured ones, and within 25% four times in five, though small ones can be far off."}, "notes": ["The gradients are for atoms at rest. Vzz is the tensor's principal value of largest size. A coupling is the size of eQVzz/h, for the isotope's tabulated quadrupole moment Q (Stone, IAEA, INDC(NDS)-0833, 2021).", "The gradient at Pd is what is left of large parts that cancel. In our repeats of gradients over 0.3 × 10²¹ V/m² that passed our other checks, our DFT code's and VASP's sizes differed by over a quarter at 3 of 36 sites of Pd and 12 of 55 of Pt."], "caution": "Some of these results are doubtful; see the notes after them.", "structure": {"cell": {"a": 4.451, "c": 11.025}, "sites": [["Ba", "2a", 0, 0, 0], ["Pd", "2a", 0, 0, 0.3632], ["Ga", "4b", 0, 0.5, 0.2498], ["Ge", "2a", 0, 0, 0.6031]], "relaxed_in": "r²SCAN", "starting_structure": "a calculated one, made by putting other elements into a structure from the Materials Project or the Crystallography Open Database and relaxing it with the learned potential PET-OMat"}, "values": {"sites": {"Ba": {"Vzz_1e21_V_per_m2": 6.19, "asymmetry": 0.0, "isotope": "137Ba", "quadrupole_coupling_size_MHz": 35.3, "highest_NQR_line_MHz": 17.7}, "Pd": {"Vzz_1e21_V_per_m2": -3.29, "asymmetry": 0.0, "isotope": "105Pd", "quadrupole_coupling_size_MHz": 52.4, "highest_NQR_line_MHz": 15.7}, "Ga": {"Vzz_1e21_V_per_m2": 6.22, "asymmetry": 0.33, "Vzz_axis": "at right angles to c", "isotope": "69Ga", "quadrupole_coupling_size_MHz": 25.7, "highest_NQR_line_MHz": 13.1}, "Ge": {"Vzz_1e21_V_per_m2": -0.52, "asymmetry": 0.0, "isotope": "73Ge", "quadrupole_coupling_size_MHz": 2.46, "highest_NQR_line_MHz": 0.41}}}, "ground_state": {"method": "r²SCAN", "program": "our DFT code", "energy_above_hull_meV_per_atom": 19, "magnetic_order": "none"}, "notes_on_the_results": {"notes": ["By Löwdin's projections, Ga's p orbital along the axis of Vzz holds 0.55 electrons, and the two across it 0.69 each on average. These counts move charge from anions to cations, so they compare only between sites with like neighbours, and to about 0.03 electron. In our tests an imbalance of under 0.2 electron followed the gradient poorly.", "At Ba, Pd and Ge, a coarser mesh of k-points may change the gradient by up to a quarter, or by 0.04 × 10²¹ V/m² where it is small."]}, "run_times": {"this_property": ["Our DFT code, r²SCAN single point with electric field gradients, 2 runs (5 atoms): 29 s (1,600 k-points) and 56 s (3,888 k-points) on 4 vCPUs (AMD EPYC).", "Our DFT code, r²SCAN single point (5 atoms, 864 k-points): 23 s on 4 vCPUs (AMD EPYC).", "Together these used 7.2 vCPU-minutes."]}}